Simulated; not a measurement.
{"formula": "ZrTi2Ni2Pd2As4", "space_group": "Pm", "property": "Bader charges", "method": {"name": "r²SCAN, with Bader's analysis of the density", "program": "our DFT code", "known_error": "In our tests on over 100 crystals, our DFT code's and VASP's mean charges of an element differed by 0.01 e in the median, and by about 0.3 e at most, in perchlorates, where our DFT code's match a calculation with all the electrons."}, "notes": ["Sites are numbered by element in the order of the structure's list, and are given only where an element's atoms differ by 0.05 e or more.", "A Bader charge is not an oxidation state: in a salt it's usually smaller, and in an alloy it also counts how the atoms share the space.", "Our own script averages the atoms' charges, and gives any maximum of the density on a bond between two like atoms of a non-metal or metalloid to those atoms.", "Electrons between the atoms, as in an electride, count as an atom's unless the density has a maximum there."], "structure": {"cell": {"a": 6.324, "b": 3.785, "c": 7.435, "beta": 91.25}, "sites": [["Zr", "1a", 0, 0, 0], ["Ti", "1b", 0.0734, 0.5, 0.3795], ["Ti", "1b", 0.5664, 0.5, 0.4919], ["Ni", "1a", 0.3916, 0, 0.2499], ["Ni", "1a", 0.9053, 0, 0.6272], ["Pd", "1b", 0.1763, 0.5, 0.7498], ["Pd", "1b", 0.6845, 0.5, 0.1147], ["As", "1a", 0.2956, 0, 0.5545], ["As", "1a", 0.7842, 0, 0.3284], ["As", "1b", 0.2924, 0.5, 0.0823], ["As", "1b", 0.764, 0.5, 0.7852]], "relaxed_in": "r²SCAN", "starting_structure": "a calculated one from the Open Quantum Materials Database"}, "values": {"mean_charges_e": {"Zr": 1.72, "Ti": 1.44, "Ni": -0.14, "Pd": -0.44, "As": -0.86}, "charges_of_unlike_sites_e": {"As1": -0.89, "As2": -1.07, "As3": -0.85, "As4": -0.63}, "mean_basin_volumes_Å3": {"Zr": 13.5, "Ti": 10.4, "Ni": 12.7, "Pd": 18.4, "As": 20.4}}, "ground_state": {"method": "r²SCAN", "program": "our DFT code", "energy_above_hull_meV_per_atom": 16, "magnetic_order": "none"}, "run_times": {"this_property": ["Our DFT code, r²SCAN single point with Bader charges (11 atoms, 480 k-points): 31 s on 16 vCPUs (AMD EPYC)."]}}